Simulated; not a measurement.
{"formula": "CdZnSi2As4", "space_group": "I-4", "property": "second-order optical susceptibility", "method": {"name": "r²SCAN perturbation theory to third order, for the electrons at low frequency with the ions held", "program": "The DFT code, with our own scripts for the figures over directions", "known_error": "In our tests on CdTe, ZnGeP₂, GaAs and ZnO, whose gaps in r²SCAN are under 1.5 eV, the largest entries were 1.2, 1.2, 1.35 and 3.2 times those measured with infrared light (ZnO's by Zu et al., arXiv:2304.14532), and a smaller entry was far rougher."}, "notes": ["The response has local fields but no excitons, and keeps r²SCAN's own gap, which is about 1.3 eV on its k-mesh, though a mesh can miss the band edges.", "d is half of χ⁽²⁾, in Voigt's notation with x, y and z along a, b and c. Symmetry, and Kleinman's at low frequency, gives the entries that aren't listed, and all change sign in the inverted crystal.", "A powder's d is Kurtz and Perry's root mean square over orientations, which ignores phase matching. The largest d is a size, without its sign.", "A direction in square brackets is a lattice vector's.", "The remaining notes are on the crystal's structure and ground state.", "The gap in r²SCAN is typically 20 to 30% too narrow, by our tests."], "structure": {"cell": {"a": 5.754, "c": 10.965}, "sites": [["Cd", "2a", 0, 0, 0], ["Zn", "2c", 0, 0.5, 0.25], ["Si", "2b", 0, 0, 0.5], ["Si", "2d", 0, 0.5, 0.75], ["As", "8g", 0.2232, 0.2391, 0.63]], "relaxed_in": "r²SCAN", "starting_structure": "a calculated one from the Open Quantum Materials Database"}, "values": {"powder_d_pm_per_V": 96.9, "largest_d_with_pump_and_harmonic_polarised_alike_pm_per_V": 132, "light_polarised_for_that_d": "along [221]", "d_pm_per_V": {"d14": 115, "d31": -2.84}, "refractive_indices_for_light_polarised": {"across c": 3.356, "along c": 3.375}, "miller_ratio_pm_per_V": 0.089}, "ground_state": {"method": "r²SCAN", "program": "dft", "energy_above_hull_meV_per_atom": 12, "magnetic_order": "none"}, "notes_on_the_results": {"notes": ["Miller's ratio is the powder's d over the cube of the mean linear susceptibility. The run bounds its own numerical error at 0.10 pm/V in an entry of d."]}, "run_times": {"this_property": ["r²SCAN DFPT Raman tensors and χ⁽²⁾ with their ground state (8 atoms, 4×4×4 k-mesh, 12×12×12 k-mesh for the density and further k-points of its own for the field's response): 9.8 min on 16 vCPUs (AMD EPYC)."]}}